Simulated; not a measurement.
{"material": "amorphous Sn₆₃Ga₂₂Zn₁₅ oxide", "family": "amorphous oxide semiconductors", "design": {"base": "Sn", "second": "Ga", "second_percent": 22, "third": "Zn", "third_percent": 15, "fourth": null, "fourth_percent": 0}, "nominal_atomic_percent": {"Ga": 8.03, "O": 63.5, "Sn": 22.99, "Zn": 5.47}, "method": "One cell of this glass, which learned potentials quenched from the melt and DFT then relaxed. One cell's values scatter about the glass's. Springs kept the hot anions from pairing. So fast a quench leaves more disorder than a real glass has, and the composition may really crystallise or unmix. VASP then calculated the cells in r²SCAN+rVV10 at one k-point, without spin. A cell counts as relaxed if no force is over 0.15 eV/Å. A learned potential proposes how the ions follow a strain or a field, and directions in which it slides are pinned. That can leave one cell's modulus a fifth too high. The moduli are Voigt's averages, an upper bound. Neighbours are counted within 1.32 times the cation's usual distance to its three nearest anions, and their means are over the cations. The mean bond length averages each kind of bond's median. The formation energy is from the elements' crystals and molecules, whose runs had their own cutoff and k-meshes, with no correction. The electrons' responses are plain r²SCAN's. ε∞ is from our DFT code, by perturbation theory on a 3×3×3 mesh, with the cells as VASP had relaxed them. The ions' part of κ is VASP's, with Born charges from a finite field at one k-point. The spectrum is VASP's, of independent electrons on a 3×3×3 mesh, with the empty bands raised by HSE06's shift. Tauc's line is fitted where α is 30,000 to 200,000 per cm, and no gap is given where it ends well below the cells' lowest transitions. The index is at 633 nm, from our DFT code's ε∞, with that spectrum's dispersion.", "check_against_measurements": {"summary": "Against measurements on dense films and bulk glasses of oxides and oxynitrides, this method's mean error, and its root-mean-square error in a change, were: density 1% low and 5% (45 cases); Young's modulus 18% low and 21% (29 cases); index 1% high and 3% (34 cases); dielectric constant κ 3% low and 37% (76 cases); Tauc gap 13% low and 23% (31 cases, and 1 with no value). Over amorphous materials of all sorts, they were 1% high and 2% for 50 bond lengths, and 1% high and 13% for 53 coordination numbers. No formation energy or thermal conductivity was compared. Those cases had ε∞ from VASP's finite field at one k-point, so the index and κ with our DFT code's ε∞ haven't been compared with measurements.", "properties": {"density": {"bar": "met", "least_change_taken_as_resolved": "12%"}, "Young's modulus": {"bar": "missed, with an error in a change of 21% (23% among films), against a bar of 11% and 64% for predicting no change", "least_change_taken_as_resolved": "26%"}, "refractive index": {"bar": "missed, with an error in a change of 4.1% among films, against a bar of 3.5% and 19% for predicting no change", "least_change_taken_as_resolved": "7%"}, "dielectric constant κ": {"bar": "missed, with an error in a change of 37% (45% among films), against a bar of 15% and 90% for predicting no change", "least_change_taken_as_resolved": "57%"}, "mean bond length": {"bar": "missed, with an error in a change of 2.7% among films, against a bar of 2% and 22% for predicting no change", "least_change_taken_as_resolved": "4%"}, "mean coordination number": {"bar": "missed, with an error in a change of 13% (15% among films), against a bar of 10% and 69% for predicting no change", "least_change_taken_as_resolved": "17%"}}}, "atoms_in_the_cell": {"Ga": 8, "O": 63, "Sn": 23, "Zn": 5}, "density_g_per_cm3": 6.203, "youngs_modulus_gpa": 112.142, "mean_coordination": 5.472, "mean_bond_length_angstrom": 2.034, "formation_energy_ev_per_atom": -1.769, "static_dielectric_constant": 15.532, "refractive_index": 2.097, "tauc_gap_ev": 2.364, "bulk_modulus_gpa": 116.214, "shear_modulus_gpa": 41.87, "electronic_dielectric_constant": 4.184, "hse06_gap_between_levels_at_gamma_ev": 2.24, "failures": [], "structure_from_the_learned_potential": {"cubic_cell_side_angstrom": 10.744, "positions_angstrom": {"Ga": [[2.428, 5.324, 2.763], [8.725, 5.176, 10.44], [7.838, 2.448, 10.276], [9.444, 10.086, 8.074], [5.314, 2.735, 4.511], [3.145, 3.351, 6.988], [9.876, 7.374, 8.986], [1.26, 5.322, 10.587]], "O": [[6.941, 2.266, 8.547], [4.232, 4.524, 2.546], [5.078, 9.006, 0.594], [3.225, 6.563, 3.98], [9.902, 4.825, 5.812], [8.969, 6.772, 4.03], [9.696, 2.567, 7.511], [5.844, 9.558, 6.075], [6.642, 0.558, 3.112], [1.638, 3.642, 1.016], [8.432, 0.612, 9.898], [3.232, 0.953, 0.943], [10.35, 5.746, 0.64], [8.813, 9.698, 4.671], [2.367, 6.198, 1.087], [0.93, 6.772, 9.119], [8.403, 7.086, 10.21], [9.404, 3.353, 10.41], [4.178, 1.777, 3.449], [7.177, 4.137, 6.643], [0.204, 0.276, 7.839], [1.097, 4.061, 9.215], [6.604, 3.679, 3.592], [3.251, 9.942, 4.875], [4.087, 7.768, 6.564], [5.829, 0.838, 10.544], [0.244, 1.696, 4.888], [10.066, 8.468, 7.407], [2.437, 9.372, 7.812], [7.084, 2.681, 1.226], [4.497, 3.247, 0.403], [3.1, 5.383, 7.16], [3.674, 7.16, 9.412], [7.875, 5.371, 1.524], [8.432, 1.59, 4.834], [4.37, 3.229, 8.401], [8.12, 7.34, 6.426], [6.004, 6.282, 8.307], [0.482, 9.231, 4.608], [4.744, 0.303, 8.309], [1.446, 0.752, 2.999], [2.161, 3.586, 3.684], [9.297, 5.572, 8.578], [4.365, 3.847, 5.619], [2.19, 9.201, 10.639], [1.334, 7.294, 5.99], [2.938, 1.415, 6.379], [2.726, 8.686, 2.423], [0.453, 0.602, 0.122], [2.318, 1.462, 9.11], [6.925, 4.364, 10.095], [7.623, 9.351, 0.96], [7.979, 0.135, 7.231], [1.333, 3.533, 6.495], [6.688, 8.84, 8.77], [9.261, 0.967, 2.206], [5.441, 6.451, 0.768], [6.036, 6.411, 5.316], [0.675, 5.643, 3.438], [6.077, 1.555, 5.802], [10.637, 9.511, 2.02], [9.539, 3.712, 3.181], [10.074, 9.241, 9.699]], "Sn": [[6.656, 7.865, 10.648], [4.193, 5.849, 5.549], [10.338, 0.106, 3.72], [3.888, 10.287, 6.703], [7.077, 10.679, 4.947], [2.253, 8.286, 4.409], [2.471, 7.252, 7.848], [5.953, 4.507, 1.371], [6.652, 0.116, 8.863], [6.05, 4.336, 8.312], [6.236, 7.712, 6.955], [9.83, 7.957, 5.466], [7.985, 2.349, 2.957], [0.356, 3.764, 4.532], [1.434, 10.41, 9.239], [3.571, 7.693, 0.549], [9.387, 10.262, 0.632], [4.118, 1.716, 9.881], [1.81, 10.279, 1.524], [3.203, 2.756, 1.964], [10.56, 4.35, 7.701], [7.925, 2.281, 6.699], [9.619, 5.665, 2.507]], "Zn": [[0.798, 1.613, 6.728], [0.498, 2.579, 10.535], [6.018, 10.532, 1.468], [7.915, 5.593, 5.465], [2.637, 1.133, 4.46]]}}, "structure_relaxed_by_dft": {"cubic_cell_side_angstrom": 10.737, "positions_angstrom": {"Ga": [[2.439, 5.33, 2.762], [8.717, 5.175, 10.429], [7.831, 2.44, 10.27], [9.421, 10.081, 8.077], [5.317, 2.728, 4.505], [3.142, 3.34, 6.981], [9.874, 7.369, 8.985], [1.268, 5.312, 10.576]], "O": [[6.932, 2.264, 8.543], [4.254, 4.52, 2.557], [5.068, 9.022, 0.589], [3.245, 6.565, 3.978], [9.879, 4.821, 5.797], [8.96, 6.789, 4.008], [9.679, 2.572, 7.516], [5.831, 9.545, 6.056], [6.642, 0.552, 3.131], [1.644, 3.638, 1.002], [8.436, 0.591, 9.876], [3.233, 0.952, 0.945], [10.347, 5.762, 0.639], [8.816, 9.693, 4.684], [2.372, 6.2, 1.086], [0.937, 6.753, 9.111], [8.383, 7.089, 10.19], [9.402, 3.349, 10.413], [4.179, 1.765, 3.434], [7.155, 4.141, 6.64], [0.195, 0.275, 7.827], [1.104, 4.047, 9.193], [6.631, 3.686, 3.626], [3.246, 9.93, 4.869], [4.09, 7.774, 6.567], [5.834, 0.842, 10.545], [0.235, 1.697, 4.886], [10.061, 8.462, 7.401], [2.429, 9.361, 7.807], [7.072, 2.684, 1.233], [4.488, 3.258, 0.394], [3.118, 5.375, 7.171], [3.682, 7.161, 9.411], [7.863, 5.373, 1.531], [8.423, 1.599, 4.841], [4.362, 3.214, 8.401], [8.112, 7.331, 6.411], [5.992, 6.283, 8.296], [0.485, 9.214, 4.608], [4.735, 0.288, 8.31], [1.442, 0.75, 2.994], [2.161, 3.583, 3.667], [9.287, 5.566, 8.566], [4.354, 3.841, 5.604], [2.192, 9.192, 10.629], [1.344, 7.272, 5.991], [2.937, 1.411, 6.375], [2.728, 8.679, 2.425], [0.446, 0.595, 0.127], [2.31, 1.45, 9.104], [6.916, 4.372, 10.085], [7.618, 9.345, 0.964], [7.956, 0.138, 7.213], [1.331, 3.543, 6.472], [6.681, 8.837, 8.76], [9.254, 0.956, 2.21], [5.433, 6.459, 0.774], [6.032, 6.413, 5.295], [0.676, 5.657, 3.442], [6.058, 1.546, 5.817], [10.632, 9.484, 2.023], [9.546, 3.71, 3.162], [10.084, 9.226, 9.701]], "Sn": [[6.64, 7.869, 10.638], [4.198, 5.84, 5.549], [10.336, 0.1, 3.722], [3.881, 10.271, 6.7], [7.084, 10.676, 4.971], [2.252, 8.271, 4.41], [2.476, 7.24, 7.847], [5.949, 4.516, 1.352], [6.64, 0.117, 8.859], [6.027, 4.34, 8.306], [6.234, 7.708, 6.94], [9.819, 7.945, 5.464], [7.985, 2.348, 2.957], [0.359, 3.766, 4.523], [1.418, 10.394, 9.23], [3.567, 7.7, 0.552], [9.381, 10.246, 0.638], [4.11, 1.706, 9.881], [1.812, 10.268, 1.522], [3.205, 2.759, 1.962], [10.554, 4.352, 7.686], [7.912, 2.293, 6.698], [9.613, 5.667, 2.5]], "Zn": [[0.796, 1.615, 6.729], [0.502, 2.569, 10.514], [6.002, 10.53, 1.494], [7.895, 5.579, 5.431], [2.635, 1.132, 4.456]]}}, "run_times": ["r²SCAN response to a field in our DFT code, 4 runs (99 to 101 atoms): 29 to 35 s each on one H100."]}